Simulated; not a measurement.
{"formula": "MnGaSn", "space_group": "I4/mmm", "property": "surface energy and work function", "of": {"face": "(1 0 1)", "termination": "half a plane of Mn, with Sn at 0.61 Å beneath it as cut"}, "method": {"name": "r²SCAN on a slab", "program": "dft", "known_error": "In our r²SCAN tests on four faces of Fe and Ni, work functions were 0.25 to 1.0 eV too low, and Fe's mean surface energy matched measurement; other magnets' are untested."}, "notes": ["The slab was started in the crystal's magnetic order, and no other was tried at the face.", "The surface stress is rough: in our test on one face of a metal, it went from 0.8 to 1.9 N/m with the mesh and the thickness.", "The moments are sizes, for each element's outermost atoms, however deep those lie. Each is within a sphere whose radius is about 0.4 of its atom's shortest bond, so a change in that bond at the face changes the value by that alone.", "The cut leaves half of one plane on each side, and a face that ends in a whole plane can have very different values.", "The cut breaks 14.2 Ga–Sn (3.02 Å), 14.2 Mn–Sn (2.84 Å), 7.1 Mn–Ga (2.69 Å) and 7.1 Mn–Mn (3.01 Å) bonds per nm², for the two new faces together.", "The slab is bare and stoichiometric. A learned potential (PET-OMat) chose its cut and starting positions, from which r²SCAN relaxed it. A reconstruction may have been missed, and no other thickness was tried.", "The values leave out spin–orbit coupling.", "The remaining notes are on the crystal's structure and ground state.", "r²SCAN puts grey tin, the reference for Sn, about 0.1 eV per atom too far below white tin, the metal (against the real difference in Mehl et al., arXiv:2010.07168). So a metal's formation energy can be about 0.1 eV too high for each Sn atom, as our fit to measured intermetallics also finds, with a wide scatter. That changes its energy above the hull only where elemental Sn is a competing phase.", "r²SCAN can give a metal moments that are too large, or that the real one lacks, and can choose the wrong order.", "r²SCAN's large moments on Mn made several metals' volumes over 5% too large in our tests."], "caution": "The crystal's structure or ground state is in some doubt; see the notes after the results.", "structure": {"cell": {"a": 4.257, "c": 12.514}, "sites": [["Mn", "4c", 0, 0.5, 0], ["Ga", "4e", 0, 0, 0.1315], ["Sn", "4e", 0, 0, 0.3495]], "relaxed_in": "r²SCAN", "starting_structure": "a calculated one from the Alexandria database", "slab": {"atoms": 72, "thickness_A": 12.1, "surface_cell": {"a": 8.51, "b": 13.22, "gamma": 90.0}}}, "values": {"surface_energy_J_per_m2": 1.02, "work_function_eV": 4.2, "tensile_surface_stress_averaged_over_directions_N_per_m": 1.2, "outer_atoms_move_out_from_slab_middle_A": {"Mn": -0.21}, "moment_within_spheres_of_topmost_atoms_μB": {"Mn": 4.04}, "their_moment_within_spheres_in_the_crystal_μB": {"Mn": 3.63}}, "ground_state": {"method": "r²SCAN", "program": "dft", "energy_above_hull_meV_per_atom": 77, "magnetic_order": "antiferromagnetic", "kind_of_order_is_decided_in_this_method": false}, "notes_on_the_results": {"notes": ["Another cut of this face gives 1.08 J/m².", "The remaining notes are on the crystal's structure and ground state.", "The magnetic order is undecided, since the lowest states are too close to rank with confidence."]}, "run_times": {"this_property": ["The learned potential PET-OMat, first guess at the structure, which DFT may not use (12 atoms): 9 s on 4 vCPUs (Intel Xeon).", "The learned potential PET-OMat, screening and relaxations of candidate slabs, 3 runs (at most 96 atoms): from 51 s (1 face) to 3.2 min (12 faces) on 16 vCPUs, summing to 5.3 min.", "r²SCAN relaxation in a fixed cell (12 atoms, 81 k-points, spin-polarised, cell with vacuum, 4 steps): 31 s on 4 vCPUs (Intel Xeon 6975P-C).", "r²SCAN single point, 2 runs (12 atoms, spin-polarised): 43 s (1,014 k-points) and 57 s (169 k-points, cell with vacuum) on 4 vCPUs (Intel Xeon).", "r²SCAN relaxation in a fixed cell, 4 runs (spin-polarised, cell with vacuum): from 2.2 min (48 atoms, 18 k-points, 5 steps) to 8.7 min (36 atoms, 27 k-points, 8 steps) on 16 vCPUs (Intel Xeon), summing to 19 min.", "r²SCAN single point, 7 runs (spin-polarised): from 28 s (12 atoms, 1,105 k-points) to 12 min (72 atoms, 35 k-points, cell with vacuum) on 16 vCPUs (Intel Xeon), summing to 30 min.", "Together these used 15 vCPU-hours.", "These runs were for 5 cuts of its faces together."]}}